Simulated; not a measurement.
{"formula": "BaSnS3", "space_group": "Pnma", "property": "surface energy and band edges", "of": {"face": "(1 1 2)", "termination": "half a plane of S, with half a plane of S at 0.19 Å and 2 S at 0.32 Å beneath it as cut"}, "method": {"name": "r²SCAN+rVV10 on a slab, with HSE06 for the band edges that are marked so", "program": "dft", "known_error": "In our tests on ten faces, ionisation energies were on average 0.4 eV off in HSE06 and 0.8 in r²SCAN, and up to 1.1 and 1.7 too low (MgO), and seven faces' affinities 0.3 and 0.4 eV off on average, and up to 0.9 and 1.2; the surface energy is untested."}, "notes": ["The band edges are the crystal's own, and leave out the face's states in the gap.", "The cut isn't flat, but goes round some atoms.", "The cut breaks 9.2 Ba–S (3.17 to 3.40 Å) and 6.6 Sn–S (2.60 to 2.66 Å) bonds per nm², for the two new faces together.", "The slab is bare and stoichiometric. A learned potential (PET-OMat) chose its cut and starting positions, from which r²SCAN+rVV10 relaxed it, with its middle held. A reconstruction may have been missed.", "The values leave out spin–orbit coupling.", "The remaining notes are on the crystal's structure and ground state.", "The gap in r²SCAN+rVV10 is typically 20 to 30% too narrow, by our tests."], "structure": {"cell": {"a": 8.533, "b": 3.933, "c": 14.56}, "sites": [["Ba", "4c", 0.0775, 0.25, 0.174], ["Sn", "4c", 0.3322, 0.25, 0.9427], ["S", "4c", 0.21, 0.25, 0.7903], ["S", "4c", 0.3387, 0.25, 0.5025], ["S", "4c", 0.4719, 0.25, 0.1011]], "relaxed_in": "r²SCAN+rVV10", "starting_structure": "a calculated one from the Materials Project", "slab": {"atoms": 120, "thickness_A": 19.2, "surface_cell": {"a": 9.4, "b": 16.55, "gamma": 78.5}}}, "values": {"surface_energy_J_per_m2": 0.62, "ionisation_energy_eV": 5.79, "electron_affinity_eV": 4.63, "ionisation_energy_hse06_eV": 6.14, "electron_affinity_hse06_eV": 4.45, "gap_at_face_eV": 0.87, "filled_surface_states_above_valence_top_eV": 0.28, "tensile_surface_stress_averaged_over_directions_N_per_m": 0.8, "outer_atoms_move_out_from_slab_middle_A": {"S": 0.23}}, "ground_state": {"method": "r²SCAN+rVV10", "program": "dft", "energy_above_hull_meV_per_atom": 0, "magnetic_order": "none"}, "notes_on_the_results": {"notes": ["Another cut of this face gives 0.57 J/m²."]}, "run_times": {"this_property": ["The learned potential PET-OMat, first guess at the structure, which DFT may not use (20 atoms): 8 s on 4 vCPUs (Intel Xeon).", "The learned potential PET-OMat, screening and relaxations of candidate slabs, 3 runs (at most 128 atoms): from 33 s (1 face) to 6.7 min (15 faces) on 16 vCPUs, summing to 8.7 min.", "r²SCAN+rVV10 relaxation in a fixed cell (60 atoms, 4 k-points, cell with vacuum, 7 steps): 5 s on one H100 GPU.", "r²SCAN+rVV10 relaxation in a fixed cell, 9 runs (cell with vacuum): from 16 s (20 atoms, 10 k-points, 5 steps) to 3.5 min (100 atoms, 4 k-points, 11 steps) on 16 vCPUs (AMD EPYC), summing to 13 min.", "r²SCAN+rVV10 single point, 14 runs: from 9 s (20 atoms, 18 k-points, cell with vacuum) to 2.0 min (120 atoms, 6 k-points, cell with vacuum) on 16 vCPUs (AMD EPYC), summing to 9.6 min.", "r²SCAN+rVV10 single point, 5 runs: from 18 s (20 atoms, 36 k-points) to 1.7 min (60 atoms, 6 k-points, cell with vacuum) on 4 vCPUs, summing to 3.5 min.", "r²SCAN+rVV10 single point with band energies, 5 runs (cell with vacuum): from 45 s (40 atoms, 18 k-points, bands at 26 k-points) to 3.7 min (120 atoms, 6 k-points, bands at 14 k-points) on 16 vCPUs (AMD EPYC), summing to 13 min.", "r²SCAN+rVV10 single point with band energies, 2 runs (20 atoms, bands at 1 k-point): 17 s (24 k-points) and 19 s (32 k-points) on 4 vCPUs (AMD EPYC).", "HSE06 single point with band energies (20 atoms, 32 k-points, bands at 4 k-points): 47 s on 32 vCPUs (Intel Xeon).", "HSE06 single point, 4 runs (2 k-points, cell with vacuum): from 26 min (60 atoms) to 35 min (80 atoms) on 32 vCPUs, summing to 2.1 h.", "HSE06 single point (20 atoms, 8 k-points, cell with vacuum): 3.1 min on 16 vCPUs (AMD EPYC).", "Together these used 79 vCPU-hours and 5 s of an H100.", "These runs were for 5 cuts of its faces together."]}}